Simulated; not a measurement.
{"formula": "La4RhSe2S", "space_group": "P2/m", "property": "optical response and colour of a metal", "method": {"name": "r²SCAN+rVV10", "program": "dft", "known_error": "In our tests on 21 metals, its reflectance near 633 nm missed the measured one by 4 percentage points in the median, but by 19 to 28 in copper, TiN and AuAl₂, and in an earlier test by 38 in VN."}, "notes": ["The spectrum is that of independent particles, without local fields or spin–orbit coupling. The free electrons' damping isn't calculated, but taken as 0.1 eV. The transitions between bands are smeared by 0.1 eV, and their lifetimes, which would smooth peaks and dips, are left out.", "A reflectance is a flat surface's at normal incidence, and the colour is that of its mirror reflection in daylight. They and ε are means over polarisations. The film is free-standing and has that mean ε, and the sunlight is AM1.5G. The sphere is far smaller than the wavelength, and a value for a range is a mean over photon energy. The dip is the lowest clear local minimum from 390 to 750 nm, and its place is only rough.", "r²SCAN+rVV10 misplaces the f levels of La, so the transitions from or to them are unreliable.", "The lowest plasmon is taken as the first energy at which ε₁ rises through zero with an ε₂ under 2, or under 5 if that zero is sharp. The strongest peak of energy loss can lie far higher. Over 8 eV ε₁ often grazes zero, so the plasmon can be many eV wide, and another zero could have counted. Its energy hasn't been tested against measurement."], "structure": {"cell": {"a": 7.428, "b": 4.166, "c": 7.51, "beta": 109.97}, "sites": [["La", "2m", 0.2574, 0, 0.7588], ["La", "2n", 0.2303, 0.5, 0.2243], ["Rh", "1a", 0, 0, 0], ["Se", "1f", 0, 0.5, 0.5], ["Se", "1g", 0.5, 0, 0.5], ["S", "1e", 0.5, 0.5, 0]], "relaxed_in": "r²SCAN+rVV10", "starting_structure": "a calculated one from the Alexandria database"}, "values": {"unscreened_plasma_energy_of_free_electrons_eV": 2.54, "least_unscreened_plasma_energy_over_polarisations_eV": 1.92, "polarisation_of_plasmon_and_onset": "in the direction in which the crystal conducts best", "lowest_plasmon_eV": 11.6, "interband_onset_eV": null, "reflectance_percent": {"450 nm": 34, "550 nm": 24, "633 nm": 30, "650 nm": 31}, "permittivity_at_633_nm": {"ε1": 3.4, "ε2": 6.7}, "dip_in_reflectance": {"wavelength_nm": 540, "reflectance_percent": 24}, "interband_ε2": {"0.5 eV": 32, "0.75 eV": 20, "1 eV": 11, "1.25 eV": 7.3, "1.5 eV": 7.7, "2 eV": 6.4, "3 eV": 7.5, "5 eV": 8.1}, "colour_CIELAB": {"L*": 59, "a*": 8, "b*": -9, "C*": 12}, "sunlight_absorbed_by_an_opaque_piece_percent": 62, "daylight_through_a_10_nm_film_percent": 57, "width_of_hyperbolic_range_eV": 0.0, "absorption_of_a_small_sphere_in_water_um2_per_um3": {"400 to 700 nm": 15, "700 to 1350 nm": 12}, "mean_interband_ε2_from_800_to_2500_nm": 14}, "ground_state": {"method": "r²SCAN+rVV10", "program": "dft", "energy_above_hull_meV_per_atom": 45, "magnetic_order": "none"}, "notes_on_the_results": {"notes": ["The free electrons' plasma energy is 2.54 eV (3.2 along b, 2.3 at 48° from c and 1.9 at 28° from a). The plasmon is given for light polarised in the direction in which the crystal conducts best. That polarisation's ε₁ first rises through zero at 1.41 eV, but with an ε₂ of 4.9 that is too damped to count as a plasmon. With such a loss a zero counts only if its width is under a fifth of its energy, and this one's width is 0.53 eV. The lowest zero that is sharp, or has little loss, is the plasmon at 11.60 eV.", "Up to 8 eV, the mean ε₂ of the transitions between bands has local peaks of 8.8 at 2.8 eV and 9.3 at 5.5 eV. For light polarised in the direction in which the crystal conducts best, the ε₂ of the transitions between bands is already over 1 at 0.3 eV, the lowest energy that is looked at, so no onset is given. A clear window, in which it stays under 1 just above the plasmon, is looked for only where the plasmon lies under 5 eV.", "At 633 nm, depending on the polarisation, the reflectance runs from 26 to 34%, a contrast of 8 points.", "Between 0.5 and 5 eV, a small sphere of it in water absorbs with its most prominent peak at 1.27 eV, where its cross-section for each volume is 17 μm² per μm³ and ε is −2.9 + 5.9i for the polarisation that absorbs most. By 5 eV that cross-section has risen further, to 37. The sphere's plasmon needs ε₁ near −3.5 and a small ε₂.", "From 5.78 eV to 6.87 eV, ε₁ is negative for one polarisation and positive for another, and that is the widest of several such stretches. But to count as hyperbolic it has to be larger in size than ε₂ in both, and no such range is 0.05 eV wide. Within that stretch it comes nearest at 6.59 eV, where ε is −1.2 + 7.2i at 53° from a and 1.1 + 6.8i at 33° from c."]}, "run_times": {"this_property": ["r²SCAN+rVV10 single point with independent-particle optics (8 atoms, 294 k-points, 147-point k-mesh for the optics, 164 bands, k·p interpolation between the k-points): 39 s on 16 vCPUs (AMD EPYC)."]}}